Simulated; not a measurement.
{"formula": "C28H30N4O14S2", "space_group": "P-1", "property": "spin–orbit splittings at the band edges", "method": {"name": "r²SCAN with spin–orbit coupling", "program": "dft", "known_error": "In our tests on 11 semiconductors with no atom heavier than tellurium, r²SCAN's split-off energies were typically 5% under the measured ones (in Carrier and Wei, arXiv:cond-mat/0403409), while its gaps are usually too narrow, and its spin splittings have had only one test against measurement (Sakano et al., arXiv:1205.3005)."}, "notes": ["The bands, and so the gap, were made self-consistent with spin–orbit coupling, with no atom moved.", "The crystal has an inversion, which with time reversal keeps every level twofold, so no band's spins are split.", "Coordinates of k are in the reciprocal axes of the conventional cell.", "The remaining notes are on the crystal's structure and ground state.", "In a crystal of molecules, the gap in r²SCAN+rVV10 was typically 35 to 45% narrower than by G₀W₀ in our tests."], "caution": "The crystal's structure or ground state is in some doubt; see the notes after the results.", "structure": {"cell": {"a": 7.889, "b": 8.509, "c": 11.006, "alpha": 91.3, "beta": 100.15, "gamma": 92.06}, "sites": [["C", "2i", -0.0105, 0.2337, 0.023], ["C", "2i", 0.0453, 0.5234, 0.3845], ["C", "2i", 0.0565, 0.3695, 0.5671], ["C", "2i", 0.1099, 0.6861, 0.812], ["C", "2i", 0.0893, 0.5452, 0.2584], ["C", "2i", 0.0867, 0.3628, 0.0724], ["C", "2i", 0.1015, 0.3929, 0.4524], ["C", "2i", 0.2528, 0.0173, 0.2636], ["C", "2i", 0.2607, 0.956, 0.3814], ["C", "2i", 0.3609, 0.9653, 0.187], ["C", "2i", 0.3807, 0.8402, 0.4212], ["C", "2i", 0.3893, 0.7798, 0.5461], ["C", "2i", 0.4787, 0.8494, 0.2258], ["C", "2i", 0.4892, 0.7878, 0.342], ["H", "2i", 0.0005, 0.1591, 0.9447], ["H", "2i", 0.0326, 0.6512, 0.2179], ["H", "2i", 0.1008, 0.2679, 0.6195], ["H", "2i", 0.1778, 0.9531, 0.5309], ["H", "2i", 0.1837, 0.6841, 0.7383], ["H", "2i", 0.2137, 0.8903, 0.9074], ["H", "2i", 0.1609, 0.1066, 0.235], ["H", "2i", 0.1805, 0.3085, 0.4161], ["H", "2i", 0.1955, 0.4227, 0.0447], ["H", "2i", 0.2282, 0.5522, 0.2604], ["H", "2i", 0.357, 1.0158, 0.097], ["H", "2i", 0.4507, 0.5054, 0.8145], ["H", "2i", 0.4197, 0.3013, 0.6269], ["H", "2i", 0.5068, 0.6463, 0.669], ["H", "2i", 0.527, 0.6691, 0.8681], ["O", "2i", 0.1545, 0.011, 0.4522], ["O", "2i", 0.2456, 0.085, 0.8665], ["O", "2i", 0.2931, 0.8268, 0.6158], ["O", "2i", 0.312, 0.3584, 0.8341], ["O", "2i", 0.5051, 0.6752, 0.5787], ["O", "2i", 0.5086, 0.7816, 0.0016], ["O", "2i", 0.5308, 0.5922, 0.8012], ["N", "2i", 0.0228, 0.4103, 0.1754], ["N", "2i", 0.1313, 0.7931, 0.9035], ["S", "2i", 0.3828, 0.2078, 0.8759]], "relaxed_in": "r²SCAN+rVV10", "starting_structure": "a measured one from the Crystallography Open Database"}, "values": {"r²SCAN_gap_without_the_coupling_eV": 3.43, "r²SCAN_gap_with_the_coupling_eV": 3.43, "valence_top_at": "zone-boundary point k = (0, 0.5, −0.5)", "conduction_bottom_at": "zone-boundary point k = (−0.5, 0.5, 0.5)", "valence_spin_splitting_meV": 0, "valence_spin_splitting_coefficient_α_eV_Å": 0, "conduction_spin_splitting_meV": 0, "conduction_spin_splitting_coefficient_α_eV_Å": 0}, "ground_state": {"method": "r²SCAN+rVV10", "program": "dft", "energy_above_hull_meV_per_atom": 189, "magnetic_order": "none"}, "notes_on_the_results": {"notes": ["Without the coupling, neither edge is a threefold level that lies clear of the other bands, so no split-off energy is given.", "The remaining notes are on the crystal's structure and ground state.", "The crystal's relaxation moved far from the starting structure.", "Its volume ends 7% smaller than in the measured structure from which it began. The calculation leaves out thermal and zero-point expansion."]}, "run_times": {"this_property": ["r²SCAN single point, 2 runs (78 atoms): 14 s (12 k-points) and 33 s (60 k-points) on 16 vCPUs (Intel Xeon).", "r²SCAN single point with band energies, 2 runs (78 atoms, 12 k-points): 39 s (bands at 66 k-points) and 44 s (bands at 44 k-points) on 16 vCPUs (Intel Xeon).", "r²SCAN+SOC single point with band energies (78 atoms, 12 k-points, with a search for the band edges over many further k-points): 40 s on 16 vCPUs (Intel Xeon).", "Together these used 45 vCPU-minutes."]}}